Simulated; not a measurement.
{"formula": "CaP4O11", "space_group": "Cmce", "property": "point defect", "of": {"defect": "F on O's site", "site": ["O", "8f", 0, 0.1339, 0.3969]}, "method": {"name": "r²SCAN supercell at one k-point, searched from several starting structures in PBEsol, corrected for its size, and set against HSE06's band edges", "program": "VASP 6.6.1, with our DFT code for the band edges and the permittivity, and pydefect 0.10.1 for the correction"}, "notes": ["The remaining notes are on the crystal's structure and ground state.", "The gap in r²SCAN is typically 20 to 30% too narrow, by our tests."], "caution": "Some of these results are doubtful; see the notes after them.", "structure": {"cell": {"a": 12.715, "b": 12.182, "c": 12.708}, "sites": [["Ca", "8f", 0, 0.2335, 0.0281], ["P", "8d", 0.1792, 0, 0], ["P", "8f", 0, 0.094, 0.2876], ["P", "16g", 0.1736, 0.0619, 0.6622], ["O", "8e", 0.25, 0.3905, 0.25], ["O", "8f", 0, 0.1339, 0.3969], ["O", "8f", 0, 0.1667, 0.1958], ["O", "16g", 0.0979, 0.0096, 0.2697], ["O", "16g", 0.1251, 0.1047, 0.9788], ["O", "16g", 0.1266, 0.1502, 0.601], ["O", "16g", 0.2386, 0.0238, 0.403]], "relaxed_in": "r²SCAN", "starting_structure": "a calculated one from the Materials Project"}, "values": {"host_band_gap_eV": 7.4, "stable_charges": [1, -1], "transition_levels": [{"charges": "+1/-1", "above_valence_band_eV": 4.24, "below_conduction_band_eV": 3.17}], "formation_energy_with_fermi_level_at_valence_band_top_eV": {"+1": -2.7, "0": 1.94, "-1": 5.78}, "formation_energy_with_fermi_level_in_mid_gap_eV": 1.0, "growth_for_these_energies": {"favours_the_defect": "most", "chemical_potentials_from_elements_at_0_K_eV": {"F": -3.41, "O": -3.01}, "in_equilibrium_with": ["elemental P", "solid POF₃ from Alexandria", "solid CaP₂O₄F₄ from our own calculations"]}, "capture_of_a_carrier": {"charge_before": -1, "captures": "hole", "zero_phonon_line_eV": 3.84, "relaxation_energy_eV": 2.13, "mean_phonon_energy_meV": 57, "huang_rhys_factor": 37.3, "classical_barrier_to_nonradiative_capture_eV": 0.34, "emission_peak_if_radiative_eV": 1.71, "emission_width_at_300_K_eV": 0.92}}, "ground_state": {"method": "r²SCAN", "program": "our DFT code", "energy_above_hull_meV_per_atom": 0, "magnetic_order": "none"}, "notes_on_the_results": {"notes": ["Charges from +1 to −1 were calculated, in a supercell of 128 atoms whose images lie 12.2 Å apart. There, at one mean-value k-point, away from Γ, VASP relaxed 13 defect structures with PBEsol, and then, with r²SCAN, the best at each charge that the defect held. A relaxation stops, often at its first step in the second functional, once it is predicted to gain under 4 meV more in the first or 8 meV in the second, and that gain is counted. One that runs out of steps may have up to 50 meV left. The size correction (after Kumagai and Oba) uses a static permittivity of 3.9 to 5.7 by axis. Of three sites it is on the one that is lowest at a charge of +1, by 0.25 and 1.51 eV in PBEsol. Its other charges were started only there, and on another site its levels may differ. Of the seven sites that O has, only three were calculated.", "Aligned by the mean electrostatic potential, HSE06's valence-band top lies 0.85 eV below r²SCAN's, and its conduction-band bottom 0.32 eV above r²SCAN's, whose gap is 6.23 eV with the supercell's settings. Unless it is said below, a deep level stays put while those edges move, so its depth changes by that edge's shift.", "The level (+1/−1) takes more than one electron at once (negative U), and there the charge 0 lies 0.40 eV higher.", "At a charge of +1, it has 1 P at 1.55 Å, where O had 1 P at 1.47 Å. At a charge of −1, it has 1 P at 1.76 Å and 1 Ca at 2.36 Å, where O had 1 P at 1.47 Å and 1 Ca at 2.32 Å, and lies 1.6 Å off the site.", "At a charge of −1 the defect can capture a hole from the valence-band top, which frees 3.84 eV. The atoms then move, by 4.8 amu^½ Å in mass-weighted distance, and give 2.13 eV to phonons, so the emission peaks at 1.71 eV. Of that relaxation, 0.36 eV is the correction for the cell's size, mostly for the ions' polarisation beyond it. The motion and its forces are only those within the cell. By the forces that set off that motion, the phonons' mean energy is 57 meV, and so the Huang–Rhys factor is 37. That makes the band 0.82 eV wide at half its height in the cold, and 0.92 eV at 300 K. The two states' parabolas cross 0.34 eV up, which is the classical barrier to capture without light. Any error in HSE06's gap passes into these energies. This capture is at the level (0/−1), 3.84 eV above the valence-band top and 3.56 eV below the conduction-band bottom. That isn't among the levels above, since the state at a charge of 0 misses being stable by 0.40 eV where it comes nearest. In that state, with one unpaired electron and 84% of the atoms' spin on one P, one O and one F, it has 1 P at 1.72 Å and 1 Ca at 2.37 Å, where O had 1 P at 1.47 Å and 1 Ca at 2.32 Å, and lies 1.0 Å off the site. Stiff modes rule the phonons' mean energy, so the Huang–Rhys factor is a lower bound. The hole is taken from its band's edge, though by this method it first traps itself in this crystal, by 1.38 eV, which would lower the zero-phonon line by as much. In our tests in GaN, this method's emission peaks were 0.15 to 0.9 eV too low.", "F₂ and O₂ are taken as no richer than at 1000 K and 1 bar, and all else is at 0 K. With the Fermi level less than 2.70 eV above the valence-band top, or less than 1.63 eV below the conduction-band bottom, its energy is below zero, so it would form until it had pushed the Fermi level back.", "Only the nearest neighbours are listed, so longer bonds may be left out. HSE06 often makes so wide a gap too narrow, by a few tenths of an eV or, in the widest, by over 2 eV, so levels may lie further from one edge or both than is given, and one just inside the true gap may be missed. The edges' error also passes into the formation energies of charged states, and of those with a shallow or localised carrier."], "on_the_method": {"known_error": "Twenty donors' levels were 0.15 eV from measured ones on average, but the seven deeper than 0.1 eV were 0.4 off and the worst 1.4; formation energies were 0.5 eV off for Schottky and Frenkel pairs, nearly all in halides, and a like calculation of neutral oxygen vacancies was 0.8 eV off."}}, "run_times": {"this_property": ["Our DFT code, r²SCAN single point (64 atoms, 16 k-points): 17 s on 16 vCPUs (Intel Xeon).", "Our DFT code, HSE06 single point with band energies (64 atoms, 8 k-points, bands at 1 k-point): 4.5 min on 32 vCPUs (Intel Xeon).", "Our DFT code, r²SCAN single point with band energies (64 atoms, 32 k-points, bands at 4 k-points): 11 s on 16 vCPUs (AMD EPYC).", "Our DFT code, r²SCAN DFPT Γ-point phonons, permittivity and Born charges with their ground state (64 atoms, 16 k-points, further k-points of its own for the field's response): 9.6 min on 16 vCPUs (Intel Xeon).", "pydefect, finite-size charge corrections, 13 runs: 2 to 3 s each on 4 vCPUs (AMD EPYC), summing to 30 s.", "Its runs, timed or not, include those on the perfect crystal, and any on an element, but not those behind its hull of competing phases."]}}